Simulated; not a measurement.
{"material": "amorphous SiO₂/largely crystalline HfO₂ with an oxide layer of 75% Gd and 25% Th", "family": "dipole layers between amorphous silica and largely crystalline hafnia", "design": {"dopant": "Gd", "codopant": "Th", "share": 25}, "added_cations_1e14_per_cm2": {"Gd": 5.44, "Th": 1.81}, "method": "Learned potentials made this structure. NEP89 quenched the two films, and PET-MAD relaxed them, and then, with every mass set to 25 u, melted the middle of the stack at 5000 K, held it at 3200 K for 4.5 ps, cooled it to 1400 K in 9 ps and then to 100 K, and relaxed it. r²SCAN in VASP at 420 eV (PAW, Γ point, dipole correction) then relaxed it for up to 12 steps, towards 0.12 eV/Å. Atoms tagged 0 stayed where the potentials put them, and those tagged 2 moved as one body. A threshold shift is the vacuum step of a blank, which is the same stack with a layer of HfO₂, less this stack's. The learned potential is poor for open 4f shells, so it melted Y in place of Gd, and only the DFT relaxation tells the two apart. There Gd is trivalent, with its 4f electrons held in the core, so their levels are left out of the gap. Our DFT code has no PAW file of Eu, Gd or Yb with 4f in the core, so VASP calculated these cells. The undoped ones are our DFT code's.", "check_against_measurements": "This method missed its check: for six elements, differences between mean shifts were 0.32 V off, where 0.25 was allowed and predicting no change gives 0.44. That supports a large change's direction, and not its size. The other quantities are unchecked. Measured with Gd alone, in other stacks: about −0.35 V from a cap of unknown dose, though +0.11 V without the gate's silicon overlayer (Caraveo-Frescas et al., Applied Physics Letters, 2012). No measured shift was compared for Th.", "limits": "There is no silicon channel, gate metal or fixed charge, and the layer was put at the interface by hand. The potentials have no explicit long-range electrostatics. PET-MAD's energies favour large dipoles more than r²SCAN's do, so it probably exaggerates differences between layers. The slab's free faces can set its gap. The melt's height is fixed by an assumed volume for each oxide, which the added thickness mostly repeats.", "note": "This is one small glass. Its step scatters from glass to glass by 0.6 to 1.2 V, depending on the layer, so only the mean of many is a prediction. A state's shares are of its weight inside VASP's PAW spheres, and another division would give other shares.", "zero_of_the_shifts": "The blank only adds HfO₂ to HfO₂, which should shift nothing, yet its vacuum step lies 0.26 ± 0.05 V from that of the stack with no layer, for an unknown cause. So the zero of these shifts is unsure by about that much, and those from the blank were mostly more negative than the measured ones.", "threshold_shift_of_all_cells_V": {"mean": -0.355, "standard_error": 0.073, "cells": 128, "mean_from_the_stack_with_no_layer": -0.09}, "r2SCAN": {"vacuum_step_hafnia_less_silica_eV": -1.262, "slab_gap_eV": 4.35, "highest_filled_state_shares": {"O": 0.91, "Si": 0.0, "Hf": 0.02, "Th": 0.02, "Gd": 0.04}, "lowest_empty_state_shares": {"O": 0.13, "Si": 0.0, "Hf": 0.83, "Th": 0.02, "Gd": 0.01}, "threshold_shift_V": -0.16, "largest_force_left_eV_per_angstrom": 0.126, "dopants": {"Gd": {"effective_coordination_number": 5.36, "oxygen_bond_angstrom": 2.294, "share_of_its_oxygens_on_Si": 0.35, "share_of_its_oxygens_on_Hf": 0.58}, "Th": {"effective_coordination_number": 5.78, "oxygen_bond_angstrom": 2.382, "share_of_its_oxygens_on_Si": 0.33, "share_of_its_oxygens_on_Hf": 0.42}}, "Si_O_Si_bridges": 43, "oxygens_on_one_Si": 11, "O_O_bonds": 0}, "structure_from_the_learned_potentials": {"cell_angstrom": [10.5, 10.5, 29.0], "elements": "O O Si O O O O O O Si Si O Si Si Si O O O Si O O O Si O O O Si Si O O Si O O O Si O Si O O Si O O O O O Si O Si O Si Si O O Si Si Si O O O O O Si O O O O Si Si O O O O Hf Hf O Hf O O Hf O Hf O O Hf Hf O Hf O Hf O O O O O O Hf O O O O O Hf O Hf O O Hf Hf O O Hf O O O O O O O O O Hf O O O O Hf O O Hf Hf Hf O O Hf O Hf Hf O O O O O Hf O O O Th Gd O O O O O Gd Gd Gd O Gd Th Gd O O O O O", "tags": "100001000111110101000100000111101001000111011101100111001001000100101010111212121111222121222211111122111121212122212122121122121111222222221122111111111111111111111", "positions_angstrom": [[5.5, 4.466, 10.091], [2.27, 1.735, 8.28], [4.449, 5.534, 6.083], [8.019, 7.15, 5.09], [8.524, 3.012, 6.315], [0.308, 4.582, 10.503], [5.318, 6.712, 5.342], [0.569, 9.319, 8.53], [6.514, 10.289, 7.58], [3.097, 0.825, 9.37], [2.88, 6.924, 12.087], [5.922, 8.689, 9.723], [7.606, 1.758, 14.57], [2.82, 1.606, 12.251], [6.81, 8.898, 8.398], [8.345, 1.57, 13.141], [5.598, 1.404, 5.717], [8.335, 9.036, 9.031], [6.651, 0.181, 5.982], [6.735, 7.722, 7.288], [9.37, 0.597, 7.734], [5.103, 9.77, 11.77], [8.494, 4.187, 7.427], [1.124, 5.967, 8.206], [9.398, 8.479, 6.781], [2.342, 7.92, 7.059], [1.857, 1.486, 6.693], [9.463, 3.69, 10.088], [4.67, 1.039, 9.704], [2.56, 5.746, 13.192], [8.479, 1.097, 11.597], [7.057, 4.287, 8.128], [5.164, 4.954, 15.007], [2.818, 5.676, 5.989], [5.484, 4.293, 8.472], [4.468, 1.78, 12.141], [4.62, 2.615, 6.215], [8.17, 0.663, 5.546], [8.886, 5.684, 7.011], [5.81, 8.105, 11.29], [2.412, 8.279, 12.866], [6.82, 6.696, 10.819], [1.88, 10.378, 6.461], [4.467, 7.255, 11.763], [9.172, 8.869, 14.504], [0.781, 6.081, 9.798], [4.791, 5.529, 7.678], [6.579, 4.728, 14.245], [6.933, 8.318, 12.548], [1.972, 9.331, 7.694], [1.638, 6.504, 6.739], [9.411, 2.263, 10.844], [9.149, 10.172, 11.446], [6.693, 5.089, 11.057], [9.27, 1.555, 6.411], [6.573, 7.714, 5.668], [2.084, 6.52, 10.705], [0.367, 1.914, 6.134], [4.869, 4.063, 5.483], [6.924, 1.165, 11.026], [4.868, 2.918, 7.817], [9.285, 6.987, 6.129], [3.149, 9.836, 8.686], [8.168, 4.5, 10.658], [9.59, 3.572, 8.455], [6.321, 9.27, 5.196], [5.357, 0.802, 11.162], [9.541, 9.507, 8.037], [2.326, 1.066, 10.782], [3.066, 2.214, 5.895], [6.39, 4.728, 12.611], [0.346, 6.641, 5.738], [4.883, 4.843, 19.681], [8.252, 4.801, 19.674], [6.308, 8.732, 19.278], [3.057, 0.794, 22.372], [3.383, 2.881, 15.856], [8.306, 9.885, 21.894], [4.826, 1.555, 16.198], [6.555, 7.48, 23.907], [9.331, 9.862, 16.365], [4.796, 5.897, 17.87], [8.886, 3.235, 18.535], [7.338, 1.982, 18.608], [10.056, 6.041, 22.384], [3.052, 4.667, 23.857], [8.31, 3.377, 23.48], [10.04, 0.314, 20.242], [4.808, 8.628, 23.478], [3.65, 10.405, 15.772], [1.308, 7.157, 22.091], [4.805, 1.912, 22.087], [4.807, 7.16, 22.089], [3.054, 9.918, 23.84], [5.524, 8.194, 15.072], [8.145, 9.61, 19.837], [8.62, 1.094, 15.659], [6.352, 2.459, 17.055], [8.311, 0.161, 18.157], [6.589, 6.028, 20.127], [10.055, 7.48, 23.907], [3.057, 6.04, 22.384], [3.097, 5.776, 20.272], [1.391, 4.814, 19.678], [2.618, 0.508, 13.418], [4.586, 0.788, 18.166], [6.556, 6.044, 22.381], [2.649, 1.931, 18.811], [10.06, 2.227, 23.9], [3.694, 3.593, 18.707], [8.307, 8.631, 23.479], [0.453, 5.883, 15.151], [8.312, 4.636, 21.901], [1.311, 1.911, 22.082], [1.302, 9.883, 21.893], [8.316, 5.759, 17.915], [6.559, 9.923, 23.85], [3.11, 0.719, 20.322], [4.812, 9.884, 21.895], [10.061, 4.669, 23.858], [0.718, 9.306, 19.834], [3.057, 2.224, 23.907], [6.517, 3.515, 19.705], [7.594, 5.948, 14.685], [4.802, 4.633, 21.901], [4.806, 3.376, 23.482], [10.167, 6.743, 12.704], [6.557, 4.67, 23.852], [4.683, 9.978, 19.652], [2.247, 9.418, 16.94], [7.369, 7.913, 14.549], [10.1, 5.544, 20.216], [8.305, 7.16, 22.09], [10.058, 0.792, 22.374], [6.556, 2.23, 23.903], [1.307, 8.627, 23.478], [6.556, 0.794, 22.375], [3.059, 7.477, 23.91], [10.056, 9.921, 23.849], [8.308, 1.911, 22.087], [7.429, 3.397, 14.695], [9.61, 8.249, 19.962], [1.309, 3.376, 23.48], [1.307, 4.632, 21.899], [2.554, 7.669, 15.951], [0.798, 9.931, 15.468], [0.528, 4.659, 13.201], [4.139, 9.378, 13.847], [1.154, 2.915, 19.57], [10.038, 7.039, 9.862], [2.909, 9.056, 18.913], [6.11, 1.062, 14.682], [1.788, 1.021, 17.323], [9.945, 4.64, 16.639], [1.611, 1.6, 15.093], [8.946, 8.032, 11.343], [0.352, 9.24, 17.84], [6.647, 7.117, 17.807], [3.317, 5.402, 16.177], [0.714, 7.908, 14.302], [6.6, 0.644, 20.207], [1.383, 5.087, 17.664], [1.953, 2.85, 12.83], [0.198, 3.291, 15.045], [7.882, 8.428, 16.577]]}, "structure_after_r2SCAN": {"cell_angstrom": [10.5, 10.5, 29.0], "elements": "O O Si O O O O O O Si Si O Si Si Si O O O Si O O O Si O O O Si Si O O Si O O O Si O Si O O Si O O O O O Si O Si O Si Si O O Si Si Si O O O O O Si O O O O Si Si O O O O Hf Hf O Hf O O Hf O Hf O O Hf Hf O Hf O Hf O O O O O O Hf O O O O O Hf O Hf O O Hf Hf O O Hf O O O O O O O O O Hf O O O O Hf O O Hf Hf Hf O O Hf O Hf Hf O O O O O Hf O O O Th Gd O O O O O Gd Gd Gd O Gd Th Gd O O O O O", "tags": "100001000111110101000100000111101001000111011101100111001001000100101010111212121111222121222211111122111121212122212122121122121111222222221122111111111111111111111", "positions_angstrom": [[5.501, 4.504, 10.087], [2.27, 1.735, 8.28], [4.449, 5.534, 6.083], [8.019, 7.15, 5.09], [8.524, 3.012, 6.315], [0.274, 4.621, 10.469], [5.318, 6.712, 5.342], [0.569, 9.319, 8.53], [6.514, 10.289, 7.58], [3.108, 0.826, 9.357], [2.886, 6.987, 12.004], [5.902, 8.726, 9.705], [7.58, 1.917, 14.456], [2.886, 1.666, 12.208], [6.81, 8.898, 8.398], [8.273, 1.735, 13.01], [5.598, 1.404, 5.717], [8.329, 9.051, 9.027], [6.651, 0.181, 5.982], [6.735, 7.722, 7.288], [9.37, 0.597, 7.734], [5.077, 9.81, 11.747], [8.494, 4.187, 7.427], [1.124, 5.967, 8.206], [9.398, 8.479, 6.781], [2.342, 7.92, 7.059], [1.857, 1.486, 6.693], [9.437, 3.714, 10.071], [4.684, 1.043, 9.649], [2.628, 5.862, 13.171], [8.475, 1.136, 11.526], [7.057, 4.287, 8.128], [5.172, 5.09, 14.995], [2.818, 5.676, 5.989], [5.484, 4.293, 8.472], [4.52, 1.875, 12.048], [4.62, 2.615, 6.215], [8.17, 0.663, 5.546], [8.886, 5.684, 7.011], [5.767, 8.169, 11.266], [2.406, 8.386, 12.671], [6.828, 6.762, 10.789], [1.88, 10.378, 6.461], [4.458, 7.258, 11.659], [9.132, 9.039, 14.341], [0.737, 6.11, 9.767], [4.791, 5.529, 7.678], [6.57, 4.875, 14.225], [6.835, 8.349, 12.574], [1.972, 9.331, 7.694], [1.638, 6.504, 6.739], [9.421, 2.277, 10.779], [9.184, 10.224, 11.448], [6.686, 5.157, 11.037], [9.27, 1.555, 6.411], [6.573, 7.714, 5.668], [2.041, 6.507, 10.684], [0.367, 1.914, 6.134], [4.869, 4.063, 5.483], [6.942, 1.127, 10.912], [4.868, 2.918, 7.817], [9.285, 6.987, 6.129], [3.149, 9.836, 8.686], [8.155, 4.531, 10.656], [9.59, 3.572, 8.455], [6.321, 9.27, 5.196], [5.369, 0.823, 11.106], [9.541, 9.507, 8.037], [2.357, 1.067, 10.777], [3.066, 2.214, 5.895], [6.38, 4.861, 12.597], [0.346, 6.641, 5.738], [4.618, 5.174, 19.411], [7.96, 5.165, 19.387], [6.065, 9.088, 19.008], [2.779, 1.136, 22.084], [3.235, 3.03, 15.675], [8.028, 10.228, 21.605], [4.745, 1.766, 16.006], [6.277, 7.823, 23.618], [9.294, 10.066, 16.219], [4.459, 6.26, 17.669], [8.71, 3.589, 18.333], [7.208, 2.292, 18.432], [9.778, 6.384, 22.095], [2.774, 5.01, 23.569], [8.032, 3.719, 23.191], [9.772, 0.685, 19.972], [4.53, 8.971, 23.189], [3.707, 10.519, 15.766], [1.03, 7.5, 21.803], [4.527, 2.254, 21.798], [4.529, 7.502, 21.8], [2.776, 10.26, 23.552], [5.609, 8.222, 15.24], [7.909, 9.897, 19.572], [8.674, 1.296, 15.48], [6.281, 2.65, 16.831], [8.151, 0.454, 17.924], [6.288, 6.356, 19.887], [9.777, 7.822, 23.618], [2.779, 6.383, 22.095], [2.806, 6.049, 20.001], [1.092, 5.109, 19.429], [2.716, 0.602, 13.41], [4.416, 1.174, 17.991], [6.278, 6.386, 22.092], [2.518, 2.26, 18.492], [9.782, 2.569, 23.612], [3.538, 3.944, 18.291], [8.029, 8.974, 23.19], [0.526, 6.047, 14.982], [8.034, 4.978, 21.612], [1.033, 2.254, 21.793], [1.024, 10.225, 21.605], [7.968, 6.06, 17.634], [6.281, 10.266, 23.561], [2.841, 1.05, 20.038], [4.534, 10.226, 21.606], [9.783, 5.012, 23.569], [0.501, 9.722, 19.603], [2.778, 2.566, 23.618], [6.273, 3.849, 19.398], [7.67, 6.058, 14.636], [4.524, 4.976, 21.612], [4.528, 3.719, 23.193], [10.161, 6.829, 12.569], [6.279, 5.012, 23.563], [4.473, 10.317, 19.43], [2.161, 9.615, 16.758], [7.417, 8.026, 14.501], [9.811, 5.876, 19.941], [8.027, 7.503, 21.801], [9.78, 1.134, 22.085], [6.278, 2.572, 23.614], [1.029, 8.969, 23.189], [6.278, 1.137, 22.086], [2.781, 7.82, 23.621], [9.778, 10.264, 23.56], [8.03, 2.254, 21.798], [7.444, 3.551, 14.635], [9.435, 8.628, 19.763], [1.031, 3.718, 23.191], [1.029, 4.974, 21.61], [2.564, 7.967, 15.651], [0.745, 10.108, 15.279], [0.577, 4.787, 13.051], [4.105, 9.341, 13.914], [1.048, 3.205, 19.324], [9.995, 7.066, 9.777], [2.802, 9.328, 18.704], [6.099, 1.203, 14.568], [1.632, 1.2, 17.125], [9.635, 4.92, 16.343], [1.428, 1.769, 14.904], [8.887, 8.08, 11.28], [0.248, 9.434, 17.624], [6.287, 7.493, 17.455], [3.118, 5.502, 16.022], [0.704, 8.091, 14.123], [6.397, 0.968, 19.956], [1.111, 5.328, 17.436], [1.98, 2.914, 12.73], [0.037, 3.495, 14.809], [7.928, 8.644, 16.46]]}, "run_times": ["melt and quench of 2 cells with the learned potential PET-MAD, 64 runs (165 atoms): 2,091 to 6,829 s each on 4 vCPUs (AMD EPYC, Intel Xeon).", "r²SCAN relaxation in VASP, 128 runs (165 atoms): 1,042 to 4,880 s each on 16 vCPUs (AMD EPYC, Intel Xeon).", "HSE06 single point in VASP, 4 runs (165 atoms): 1,781 to 2,546 s each on 16 vCPUs (AMD EPYC)."]}